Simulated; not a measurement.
{"formula": "Cu6OF11", "space_group": "P1", "property": "a calculation that gave no result", "of": {"calculation": "a fit to the energies of spin orders", "settings": {"transition": "Curie"}}, "method": {"name": "a fit to the energies of spin orders, for the crystal as relaxed in r²SCAN", "program": "The DFT code for the ground state"}, "notes": ["The remaining notes are on the crystal's structure and ground state.", "r²SCAN can choose the wrong magnetic order, or give one to a crystal that really has none."], "caution": "The crystal's structure or ground state is in some doubt; see the notes after the results.", "structure": {"cell": {"a": 4.557, "b": 5.549, "c": 8.007, "alpha": 90.3, "beta": 83.89, "gamma": 92.67}, "sites": [["Cu", "1a", 0, 0, 0], ["Cu", "1a", -0.01, 0.344, 0.6718], ["Cu", "1a", 0.4884, 0.5059, 0.0112], ["Cu", "1a", 0.5108, 0.1524, 0.3444], ["Cu", "1a", 0.5131, 0.8369, 0.6567], ["Cu", "1a", 0.9811, 0.683, 0.3424], ["O", "1a", 0.7117, 0.8891, 0.4452], ["F", "1a", 0.2236, 0.9509, 0.2479], ["F", "1a", 0.2064, 0.2933, 0.9226], ["F", "1a", 0.2007, 0.6276, 0.5819], ["F", "1a", 0.2818, 0.4724, 0.2353], ["F", "1a", 0.2734, 0.1552, 0.5528], ["F", "1a", 0.2909, 0.8168, 0.8809], ["F", "1a", 0.716, 0.1873, 0.1257], ["F", "1a", 0.7006, 0.5306, 0.7896], ["F", "1a", 0.7896, 0.7128, 0.0885], ["F", "1a", 0.7649, 0.3988, 0.4281], ["F", "1a", 0.7857, 0.0579, 0.76]], "relaxed_in": "r²SCAN", "starting_structure": "a calculated one from the Alexandria database"}, "ground_state": {"method": "r²SCAN", "program": "dft", "energy_above_hull_meV_per_atom": 41, "magnetic_order": "ferrimagnetic"}, "notes_on_the_results": {"notes": ["The calculation in r²SCAN gave no ordering temperature. The couplings were to be fitted to the energies of collinear orders. 13 runs were made, in cells of up to 18 atoms, of which 6 are left out, for moments that changed their sizes or directions. The k-meshes have 96 points. That leaves too few to fix the couplings, so there are no values. Spins that turn over or change size with their order don't follow a Heisenberg model.", "The remaining notes are on the crystal's structure and ground state.", "Against the structure on which the magnetic orders were first compared, the lowest one's relaxation shifts atoms by up to 0.12 Å.", "Without a U, the gap in r²SCAN of a compound with moments on an open d shell can be several times too narrow."]}, "run_times": {"this_calculation": ["r²SCAN single point, 13 runs (18 atoms, 96 k-points, spin-polarised): 20 to 55 s each on 16 vCPUs (Intel Xeon), summing to 7.4 min."]}}